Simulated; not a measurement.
{"formula": "BiGa2S4", "space_group": "P4/nnc", "property": "surface energy and band edges", "of": {"face": "(1 1 0)", "termination": "half a plane of Bi, with S at 0.96 Å beneath it as cut"}, "method": {"name": "r²SCAN on a slab, with HSE06 for the band edges that are marked so", "program": "dft", "known_error": "In our tests on ten faces, ionisation energies were on average 0.4 eV off in HSE06 and 0.8 in r²SCAN, and up to 1.1 and 1.7 too low (MgO), and seven faces' affinities 0.3 and 0.4 eV off on average, and up to 0.9 and 1.2; the surface energy is untested."}, "notes": ["The band edges are the crystal's own, and leave out the face's states in the gap.", "The cut leaves half of one plane on each side, and a face that ends in a whole plane can have very different values.", "The cut breaks 6.1 Bi–S (2.85 Å) bonds per nm², for the two new faces together.", "The slab is bare and stoichiometric. A learned potential (PET-OMat) chose its cut and starting positions, from which r²SCAN relaxed it, with its middle held. A reconstruction may have been missed.", "The remaining notes are on the crystal's structure and ground state.", "Without spin–orbit coupling, the gap in r²SCAN of a compound of Pb, Bi or Po can be far wider than the real one, as it is in PbTe and Bi₂Te₃.", "With spin–orbit coupling a gap in r²SCAN is usually too narrow, so it needn't be nearer the real one than the gap without."], "structure": {"origin_choice": 2, "cell": {"a": 7.594, "c": 12.113}, "sites": [["Bi", "4e", 0.25, 0.25, 0.1201], ["Ga", "4c", 0.25, 0.75, 0.75], ["Ga", "4d", 0.25, 0.75, 0], ["S", "16k", 0.0891, 0.5903, 0.6252]], "relaxed_in": "r²SCAN", "starting_structure": "a calculated one from the Materials Project", "slab": {"atoms": 84, "thickness_A": 16.1, "surface_cell": {"a": 10.74, "b": 12.11, "gamma": 90.0}}}, "values": {"surface_energy_J_per_m2": 0.35, "ionisation_energy_eV": 5.67, "electron_affinity_eV": 2.77, "ionisation_energy_hse06_eV": 5.92, "electron_affinity_hse06_eV": 2.62, "gap_at_face_eV": 2.01, "filled_surface_states_above_valence_top_eV": 0.19, "empty_surface_states_below_conduction_bottom_eV": 0.69, "tensile_surface_stress_averaged_over_directions_N_per_m": 0.0, "outer_atoms_move_out_from_slab_middle_A": {"Bi": -0.45}}, "ground_state": {"method": "r²SCAN", "program": "dft", "energy_above_hull_meV_per_atom": 0, "magnetic_order": "none"}, "notes_on_the_results": {"notes": ["The values leave out spin–orbit coupling, which takes the crystal's gap from 2.89 to 2.05 eV, and can move both band edges."]}, "run_times": {"this_property": ["The learned potential PET-OMat, first guess at the structure, which DFT may not use (28 atoms): 9 s on 4 vCPUs (AMD EPYC).", "The learned potential PET-OMat, screening and relaxations of candidate slabs, 4 runs: from 77 s (at most 128 atoms, 1 face) to 9.9 min (at most 128 atoms, 13 faces) on 16 vCPUs (AMD EPYC), summing to 22 min.", "r²SCAN relaxation in a fixed cell, 6 runs (cell with vacuum): from 29 s (56 atoms, 6 k-points, 6 steps) to 1.8 min (84 atoms, 6 k-points, 7 steps) on 16 vCPUs (AMD EPYC), summing to 5.6 min.", "r²SCAN single point, 11 runs: from 14 s (56 atoms, 2 k-points, cell with vacuum) to 3.2 min (84 atoms, 32 k-points, cell with vacuum) on 16 vCPUs (AMD EPYC), summing to 9.0 min.", "r²SCAN single point, 4 runs: from 24 s (28 atoms, 24 k-points) to 27 s (28 atoms, 20 k-points) on 4 vCPUs (AMD EPYC), summing to 1.7 min.", "r²SCAN single point with band energies, 3 runs (84 atoms, cell with vacuum): from 79 s (4 k-points, bands at 14 k-points) to 1.8 min (6 k-points, bands at 17 k-points) on 16 vCPUs (AMD EPYC), summing to 4.6 min.", "r²SCAN single point with band energies (28 atoms, 18 k-points, bands at 1 k-point): 16 s on 4 vCPUs (AMD EPYC).", "HSE06 single point with band energies (28 atoms, 18 k-points, bands at 4 k-points): 35 s on 32 vCPUs (AMD EPYC).", "HSE06 single point, 3 runs (56 atoms, 2 k-points, cell with vacuum): 59 to 87 s each on 16 vCPUs (AMD EPYC), summing to 3.7 min.", "Together these used 12 vCPU-hours.", "These runs were for 4 cuts of its faces together."]}}